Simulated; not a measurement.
{"formula": "In", "space_group": "P6_3/mmc", "property": "optical response and colour of a metal", "method": {"name": "r²SCAN", "program": "dft", "known_error": "In our tests on 21 metals, its reflectance near 633 nm missed the measured one by 4 percentage points in the median, but by 19 to 28 in copper, TiN and AuAl₂, and in an earlier test by 38 in VN."}, "notes": ["The spectrum is that of independent particles, without local fields or spin–orbit coupling. The free electrons' damping isn't calculated, but taken as 0.1 eV. The transitions between bands are smeared by 0.1 eV, and their lifetimes, which would smooth peaks and dips, are left out.", "A reflectance is a flat surface's at normal incidence, and the colour is that of its mirror reflection in daylight. They and ε are means over polarisations. The film is free-standing and has that mean ε, and the sunlight is AM1.5G. The sphere is far smaller than the wavelength, and a value for a range is a mean over photon energy.", "The lowest plasmon is taken as the first energy at which ε₁ rises through zero with an ε₂ under 2, or under 5 if that zero is sharp. The strongest peak of energy loss can lie far higher. Over 8 eV ε₁ often grazes zero, so the plasmon can be many eV wide, and another zero could have counted. Its energy hasn't been tested against measurement."], "values": {"unscreened_plasma_energy_of_free_electrons_eV": 9.35, "least_unscreened_plasma_energy_over_polarisations_eV": 9.07, "polarisation_of_plasmon_and_onset": "none, as they are those of the mean ε", "lowest_plasmon_eV": 11.11, "interband_onset_eV": null, "reflectance_percent": {"450 nm": 91, "550 nm": 92, "633 nm": 92, "650 nm": 92}, "permittivity_at_633_nm": {"ε1": -44, "ε2": 13}, "interband_ε2": {"0.5 eV": 184, "0.75 eV": 102, "1 eV": 80, "1.25 eV": 42, "1.5 eV": 27, "2 eV": 11, "3 eV": 3.5, "5 eV": 0.84}, "plasmonic_quality_−ε1/ε2_at_633_nm": 3.4, "colour_CIELAB": {"L*": 97, "a*": 0, "b*": 0, "C*": 0}, "sunlight_absorbed_by_an_opaque_piece_percent": 9, "daylight_through_a_10_nm_film_percent": 15, "width_of_hyperbolic_range_eV": 0.0, "absorption_of_a_small_sphere_in_water_um2_per_um3": {"400 to 700 nm": 3.1, "700 to 1350 nm": 0.82}, "mean_interband_ε2_from_800_to_2500_nm": 77}, "measured": ["Measured on In (I4/mmm): plasma energy 10.9 eV (unrestricted Drude plus two-Lorentz fit)."], "structure": {"cell": {"a": 3.315, "c": 11.058}, "sites": [["In", "2a", 0, 0, 0], ["In", "2c", "1/3", "2/3", 0.25]], "relaxed_in": "r²SCAN", "starting_structure": "a calculated one from the Open Quantum Materials Database"}, "ground_state": {"method": "r²SCAN", "program": "dft", "energy_above_hull_meV_per_atom": 4, "magnetic_order": "none"}, "notes_on_the_results": {"notes": ["The free electrons' plasma energy is 9.35 eV (9.1 across c and 9.9 along c). With the transitions between bands, the lowest plasmon lies at 11.11 eV, where the mean ε₁ rises through zero and ε₂, with the free electrons' part, is 0.07.", "The mean ε₂ of the transitions between bands is already over 1 at 0.3 eV, the lowest energy that is looked at, so no onset is given. But it falls under 1 higher up. Counting only energies below 5 eV, it stays there longest from 4.63 eV, and that stretch lasts up to 17 eV, as far as is looked. A clear window, in which it stays under 1 just above the plasmon, is looked for only where the plasmon lies under 5 eV.", "At 633 nm, depending on the polarisation, it reflects 94% across c and 89% along c, a contrast of 4 points by the unrounded values.", "The absorption of a small sphere of it in water has no strong, clear peak between 0.5 and 5 eV, but rises to 78 μm² per μm³ by 5 eV. The sphere's plasmon needs ε₁ near −3.5 and a small ε₂.", "The remaining notes are on the crystal's structure and ground state.", "r²SCAN puts another form of this element lower, and its energy above the hull is measured from that."]}, "run_times": {"this_property": ["r²SCAN single point with independent-particle optics (4 atoms, 676 k-points, 30 empty bands, k·p interpolation between the k-points): 3.6 min on 4 vCPUs (AMD EPYC)."]}}